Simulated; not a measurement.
{"formula": "Ag4Mo2O9", "space_group": "P-1", "property": "orbital make-up of the electronic states", "method": {"name": "r²SCAN, with Löwdin's projections of the states", "program": "our DFT code", "known_error": "In our tests on 61 crystals, our DFT code and VASP agreed within 0.05 eV on a centre and 1 point on a share nine times in ten, but another choice of orbitals often changes a share by 10 to 60% of itself, and typically moves a centre by 0.1 eV, or by 0.3 for an early metal's d and 0.7 for a metal's p."}, "notes": ["Our DFT code projects the states on free atoms' orbitals, made orthogonal by Löwdin's method, and our own script averages over energy, so counts and shares are approximate.", "A shell's centre is the mean energy of the middle 80% of its filled states, over all its element's atoms, and its marks are the means around their 10% and 90% points. Its count includes its share of the bonds, so a formally empty shell has one too.", "What a shell has below the lowest energy that is counted, as in the 2s bands of N, O and F, is left out, so its count can be short.", "Energies are from the Fermi level, and states are counted down to −12 eV. A shell may have gaps between its marks, so its centre is a mean and needn't be a level. Weight in a distant band can pull a mark far out, and the centre too.", "Densities of states are of both spins, and are converged to about 5%, except beside narrow peaks and in dips. Those at the Fermi level are averaged over about 0.1 eV, so beside a steep edge they take in its tail.", "The rest of the states lies in shells that aren't named, such as most elements' outer s, or in no orbital, as between the atoms. Most metals' empty p shells aren't projected on, so their neighbours' counts and shares take in part of that weight.", "The remaining notes are on the crystal's structure and ground state.", "Without a U, r²SCAN can turn an insulating oxide or halide with moments into a metal.", "r²SCAN can give a metal moments that are too large, or that the real one lacks, and can choose the wrong order."], "caution": "The crystal's structure or ground state is in some doubt; see the notes after the results.", "values": {"filled_shells": {"Ag 4d": {"electrons_per_atom": 9.6, "centre_eV": -2.61, "lower_mark_eV": -4.8, "upper_mark_eV": -1.0}, "Mo 4d": {"electrons_per_atom": 3.4, "centre_eV": -4.88, "lower_mark_eV": -6.3, "upper_mark_eV": -1.9}, "O 2p": {"electrons_per_atom": 4.8, "centre_eV": -3.48, "lower_mark_eV": -5.9, "upper_mark_eV": -1.1}}, "states_at_the_fermi_level_per_eV_per_atom": 0.3, "mean_states_per_eV_per_atom_in_ranges_from_the_fermi_level": {"−1.5 to 0 eV": 0.73, "−0.3 to 0 eV": 0.4, "0 to 0.3 eV": 0.24, "0 to 1.5 eV": 0.09}, "shares_at_the_fermi_level_percent": {"O 2p": 48, "Ag 4d": 47, "Mo 4d": 2, "the rest": 3}, "states_at_the_fermi_level_per_eV_per_atom_of_its_element": {"Ag 4d": 0.53, "Mo 4d": 0.044, "O 2p": 0.24}}, "structure": {"cell": {"a": 5.434, "b": 5.47, "c": 14.694, "alpha": 92.82, "beta": 90.2, "gamma": 115.41}, "sites": [["Ag", "2i", 0.1478, 0.3778, 0.2504], ["Ag", "2i", 0.1456, 0.3265, 0.5035], ["Ag", "2i", 0.1412, 0.3368, 0.7503], ["Ag", "2i", 0.1693, 0.3309, 0.0004], ["Mo", "2i", 0.4815, 0.9924, 0.1399], ["Mo", "2i", 0.4926, 0.0156, 0.3605], ["O", "2i", 0.1945, 0.7025, 0.0898], ["O", "2i", 0.214, 0.7358, 0.4043], ["O", "2i", 0.2275, 0.0215, 0.2497], ["O", "2i", 0.2098, 0.9866, 0.5919], ["O", "2i", 0.2257, 0.0192, 0.9082], ["O", "2i", 0.283, 0.7648, 0.7487], ["O", "2i", 0.4724, 0.2796, 0.0927], ["O", "2i", 0.4866, 0.3122, 0.4139], ["O", "2i", 0.5039, 0.7467, 0.2482]], "relaxed_in": "r²SCAN", "starting_structure": "a calculated one from the Alexandria database"}, "ground_state": {"method": "r²SCAN", "program": "our DFT code", "energy_above_hull_meV_per_atom": 51, "magnetic_order": "ferromagnetic", "kind_of_order_is_decided_in_this_method": false}, "notes_on_the_results": {"notes": ["Within 1.5 eV of the Fermi level the density of states, per eV and atom and averaged over about 0.1 eV, is highest (1.33) at −1.25 eV. Within 1.5 eV of the Fermi level it is lowest (0.000) at +1.45 eV.", "The remaining notes are on the crystal's structure and ground state.", "The magnetic order is undecided, since the lowest states are too close to rank with confidence.", "The ground state's Fermi level lies about 0.8 eV below a gap of about 1.2 eV, with 4 holes between them for every 30 atoms."]}, "run_times": {"this_property": ["Our DFT code, r²SCAN single point with density of states (30 atoms, 147 k-points, 910-point k-mesh for the density of states, spin-polarised): 7.1 min on 16 vCPUs (AMD EPYC)."]}}